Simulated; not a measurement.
{"title": "BCl₃(g) → BCl₂* + Cl*, at whichever two nearby dimer atoms give the lowest path (bare Si and bare Si) on Si(001)-2×1", "sort": "dissociative adsorption", "process": "epitaxy on Si from the vapour, or its doping, pretreatment or contamination", "equation": "BCl₃(g) → BCl₂* + Cl*", "surface": "Si(001)-2×1: rows of dimers, eight to a cell. It is clean. The site is whichever two nearby dimer atoms give the lowest path (Si and Si), which are bare. In the equation, * marks a group on the surface.", "molecules": ["boron trichloride"], "series": [{"series": "dissociative adsorption, as the reaction changes (crystal: Si; face: (001)-2×1; cover of the other sites: none; at whichever two nearby dimer atoms give the lowest path (bare Si and bare Si))", "what_changes": "the reaction", "here": "BCl₃(g) → BCl₂* + Cl*"}, {"series": "dissociative adsorption, as the crystal changes (reaction: BCl₃(g) → BCl₂* + Cl*; face: (001)-2×1; cover of the other sites: none; site: whichever two nearby dimer atoms give the lowest path)", "what_changes": "the crystal", "here": "Si, at whichever two nearby dimer atoms give the lowest path (bare Si and bare Si)"}], "method": {"slab": "The slab has 7 atomic layers, and was built at the bulk's r²SCAN+rVV10 lattice constants. Its lowest two layers are held, as is the underside's ending of H. The top's reconstruction and cover were chosen, and weren't tested against others. For this record DFT relaxed all but the 64 held atoms of the slab's 144 (Si₁₁₂H₃₂), in a periodic cell of 15.37 by 15.37 Å at 90° (2.36 nm²) that is 25 Å high.", "dft": "Plane-wave PAW DFT in our DFT code, with a cutoff of 510 eV (around which the plane waves fade out), the single k-point (0.25, 0.25), Gaussian smearing of 0.02 eV and a dipole correction. Each gas is one molecule in a box, at the same cutoff. Structures were converged on r²SCAN+rVV10's own forces, to 0.03 eV/Å unless a doubt says otherwise, by our optimiser, in which a learned potential only chooses the next point. Each energy is then a single point with a search for lower electronic states, magnetic ones included. The values in HSE06-D3(BJ), rev-vdW-DF2 and RPBE are such single points on r²SCAN+rVV10's structures, and not those methods' own minima or saddles. RPBE has no dispersion term, so can put a state that dispersion binds, as it does a large adsorbed molecule, far too high.", "search": "Paths were searched with the potential PET-MAD (PET-MAD-S 1.6, learned from r²SCAN without spin), with D3(BJ) added. From 10 choices of reacting atoms it relaxed 112 poses with the bonds half made, tried to climb from 18 of them to saddles, and drove the bonds from 10 other starts, and found 4 paths, repeats included. The choices were of these sorts: the two halves go to the two atoms of one dimer; the two halves go to neighbouring atoms of two dimers in one row; the two halves go to facing atoms of two dimer rows; the two halves go to opposite ends of two neighbouring dimers. One of the lowest paths was then tried in DFT. A lower path, or another reaction altogether, may exist. Any barrier between the gas and the path's start wasn't searched for in DFT.", "zero_point_terms": "They are harmonic, from the vibrations of 11 atoms at and around the reacting bonds, with all the others held. Each is for r²SCAN+rVV10's own states, and needn't suit a method whose value is between others."}, "known_errors": ["This sort of step missed our check against measurements. Against 3 measured activation energies of hydrides' and HCl's sticking on Si(001) and Ge(001), with zero-point terms added and the lowest of our mechanisms for each, r²SCAN+rVV10 was off by 0.33 eV on average (98% of their mean size), and too low in each. On the same structures the error was 0.26 eV (77%) in HSE06-D3(BJ), 0.21 eV (62%) in rev-vdW-DF2, 0.19 eV (57%) in RPBE. An apparent activation energy of sticking is only a rough measure of the saddle's energy from the gas.", "In 94 random steps of this kind, a second search with two to four times the tries found a path more than 0.1 eV lower, or one with no barrier, in 6, where barriers averaged 1.0 eV. Six slower ones hadn't ended, and neither search can find a mechanism that wasn't among its routes.", "On our structures, mostly of non-metals, VASP's single points repeated 133 of r²SCAN+rVV10's barriers to 0.008 eV on average (1% of their mean size), and 159 reaction energies to 0.012 eV (1%). A finer k-mesh moved such values by under 0.01 eV on average (under 1%), and by 0.17 eV at most.", "Energies are electronic ones, extrapolated to no smearing, with no zero-point, thermal or entropy terms and no spin–orbit coupling. They hold for this slab and coverage, and the slab's size wasn't varied for this case."], "doubts": ["Some of these results are doubtful; see the notes after them."], "reacting_bonds": {"site_and_mechanism": "the two halves go to neighbouring atoms of two dimers in one row", "bonds_to_form": ["B145–Si11", "Cl146–Si15"], "bonds_to_break": ["B145–Cl146"]}, "outcome": "No barrier was found along this path. DFT followed it downhill to the reacted state. It starts 0.24 eV below the reactants apart, with the gas's nearest atom 3.6 Å from one of the surface's. The gas can also stay whole, as the adsorbed complex, and the barrier from that is unknown.", "values": [{"quantity": "barrier from the path's start to its end", "definition": "No saddle was found, in r²SCAN+rVV10. The other methods didn't test that.", "eV": {"r²SCAN+rVV10": 0.0}}, {"quantity": "adsorption energy", "definition": "The energy of the adsorbed complex less that of the reactants apart. It's negative where the gas binds, before it reacts. Only places near the reacting sites were searched.", "eV": {"r²SCAN+rVV10": -1.13, "HSE06-D3(BJ)": -1.28, "rev-vdW-DF2": -1.12, "RPBE": -0.32}, "agreement": "The slab's 3 methods with dispersion agree on the sign, and span 0.16 eV, or 14% of r²SCAN+rVV10's value. RPBE, without dispersion, has the same sign as r²SCAN+rVV10.", "zero_point_term_to_add_eV": {"r²SCAN+rVV10": 0.0}}, {"quantity": "reaction energy", "definition": "The energy of the path's end less that of the reactants apart. It's negative where the step releases energy. The product is the minimum in which this path ends, relaxed again from a start with unpaired spins, and may not be the lowest.", "eV": {"r²SCAN+rVV10": -2.25, "HSE06-D3(BJ)": -2.28, "rev-vdW-DF2": -1.86, "RPBE": -1.21}, "agreement": "The slab's 3 methods with dispersion agree on the sign, and span 0.42 eV, or 19% of r²SCAN+rVV10's value. RPBE, without dispersion, has the same sign as r²SCAN+rVV10.", "zero_point_term_to_add_eV": {"r²SCAN+rVV10": 0.04}}, {"quantity": "reaction energy to the lowest product found", "definition": "The same equation's energy, to the lowest product of a separate search over sites and conformers, which a learned potential proposed and DFT relaxed. No path to that product was calculated. This case's series take this value. Its route or site, before it relaxed: the two halves go to the two atoms of one dimer. In it Si11 is bonded to B145, Si27, Si23 and Si12; Si12 is bonded to Cl146, Si24, Si28 and Si11; B145 is bonded to Cl148, Cl147 and Si11; Cl146 is bonded to Si12.", "eV": {"r²SCAN+rVV10": -2.36, "HSE06-D3(BJ)": -2.45, "rev-vdW-DF2": -2.16, "RPBE": -1.51}, "agreement": "The slab's 3 methods with dispersion agree on the sign, and span 0.29 eV, or 12% of r²SCAN+rVV10's value. RPBE, without dispersion, has the same sign as r²SCAN+rVV10."}], "notes": ["HSE06-D3(BJ)'s values are less sure, since the program warned of the surface before the step, the path's end and the adsorbed complex (dispersion reference change)."], "states": {"about": "All of these are r²SCAN+rVV10's, unless a key names another method. An atom's number is its place in the cell, and a bonded neighbour is any atom within about 1.3 times the sum of the covalent radii, which at a saddle can be a mere contact. Energies count from the surface before the step, with any arriving gas far away. Bader's charges are left out where their basins were doubtful, and on a slab with covalent bonds between like atoms, where their signs can mislead. Löwdin's are on another scale, and are too positive by the electrons that their orbitals miss, as their mean shows. Atoms' moments are Hirshfeld's. A slab's gap and edges are those of the whole thin slab at its k-points, surface states and underside included, so they aren't the material's own. Those points omit Γ, so they can overstate even the slab's gap, and serve only to compare states. Where a molecule has no bound empty level, its LUMO is a state of its box. The dipole is the whole cell's, and is positive where its positive end is on top.", "in_order": [{"state": "the surface before the step", "is": "a minimum", "bonded_neighbours_Å": {"Si11": "Si12 2.34, Si23 2.39, Si27 2.39", "Si15": "Si27 2.33, Si31 2.33, Si16 2.34"}, "loewdin_charges_e": {"Si11": -0.12, "Si15": 0.24, "mean of all atoms": 0.04}, "gap_eV": {"r²SCAN+rVV10": 0.58, "HSE06-D3(BJ)": 0.96}, "band_edges_from_the_vacuum_eV": {"r²SCAN+rVV10": {"highest_filled": -5.34, "lowest_empty": -4.76}, "HSE06-D3(BJ)": {"highest_filled": -5.51, "lowest_empty": -4.55}}, "dipole_e_Å": -0.33}, {"state": "the arriving gas", "is": "a molecule of BCl₃", "lengths_Å": {"B145–Cl146": 1.74}, "bonded_neighbours_Å": {"B145": "Cl146 1.74, Cl147 1.74, Cl148 1.74", "Cl146": "B145 1.74"}, "loewdin_charges_e": {"B145": 0.2, "Cl146": 0.01, "mean of all atoms": 0.06}, "homo_lumo_gap_eV": {"r²SCAN+rVV10": 5.6, "HSE06-D3(BJ)": 6.52}}, {"state": "the adsorbed complex", "is": "a minimum off the path, the lowest that was found with the gas whole, which may lie at another site", "energy_eV": -1.13, "lengths_Å": {"B145–Cl146": 1.89, "B145–Si16": 2.04, "Cl146–Si16": 3.08}, "bonded_neighbours_Å": {"Si16": "B145 2.04, Si28 2.35, Si32 2.35, Si15 2.39", "B145": "Cl148 1.84, Cl147 1.84, Cl146 1.89, Si16 2.04", "Cl146": "B145 1.89"}, "loewdin_charges_e": {"Si16": 0.23, "B145": -0.06, "Cl146": -0.17, "mean of all atoms": 0.04}, "gap_eV": {"r²SCAN+rVV10": 0.54, "HSE06-D3(BJ)": 0.92}, "dipole_e_Å": -0.99, "other_bonds_since_the_reactants": "Si16–B145 formed"}, {"state": "the path's start", "is": "no minimum, but the point from which DFT's free relaxation began, as the potential's search placed it", "energy_eV": -0.24, "lengths_Å": {"B145–Si11": 3.62, "Cl146–Si15": 4.07, "B145–Cl146": 1.75}}, {"state": "the path's end", "is": "a minimum", "energy_eV": -2.25, "lengths_Å": {"B145–Si11": 2.01, "Cl146–Si15": 2.08, "B145–Cl146": 3.77}, "bonded_neighbours_Å": {"Si11": "B145 2.01, Si27 2.36, Si23 2.37, Si12 2.39", "Si15": "Cl146 2.08, Si27 2.35, Si31 2.36, Si16 2.40", "B145": "Cl147 1.74, Cl148 1.76, Si11 2.01", "Cl146": "Si15 2.08"}, "loewdin_charges_e": {"Si11": 0.16, "Si15": 0.38, "B145": 0.0, "Cl146": -0.23, "mean of all atoms": 0.04}, "moments_muB": {"cell": 0.0, "Si12": 0.56, "Si16": -0.55}, "gap_eV": {"r²SCAN+rVV10": 0.59, "HSE06-D3(BJ)": 0.95}, "dipole_e_Å": -0.38}]}, "structures": {"about": "Positions in Å of the reacting groups and the atoms that hold them, with the vacuum along +z. The slab is periodic in its plane, so two bonded atoms may be printed a cell apart. The minima and saddles are r²SCAN+rVV10's.", "the path's start": "Si11 8.32 7.68 15.26; Si12 10.55 7.69 14.55; Si15 8.69 11.53 14.55; Si16 10.92 11.54 15.28; Si23 7.79 5.86 13.81; Si27 7.79 9.50 13.82; Si31 7.80 13.55 13.81; B145 8.17 8.45 18.80; Cl146 8.68 10.06 18.35; Cl147 9.37 7.25 19.22; Cl148 6.48 8.07 18.92", "the path's end": "Si11 8.44 7.71 14.99; Si12 10.82 7.67 14.92; Si15 8.37 11.53 14.95; Si16 10.77 11.52 14.94; Si23 7.78 5.80 13.75; Si27 7.78 9.60 13.74; Si31 7.79 13.52 13.81; B145 7.54 7.67 16.79; Cl146 7.63 11.43 16.89; Cl147 8.42 7.45 18.27; Cl148 5.79 7.81 16.85"}, "notes_on_the_results": {"doubts": ["A further relaxation, which began with an unpaired electron on each lone dangling bond, lowered the path's end by 0.16 eV in r²SCAN+rVV10, and the values use that form. The way to it wasn't calculated, and any other state with two such bonds may be too high by about as much.", "The program warned of the lowest product in HSE06-D3(BJ) (dispersion reference change)."]}, "run_times": ["relaxations with the learned potential PET-MAD and D3(BJ) (144 atoms): 34 s on 8 vCPUs (AMD EPYC).", "r²SCAN+rVV10 relaxation in our DFT code, with the learned potential PET-MAD choosing the steps, 14 runs (144 to 150 atoms): 44 to 529 s each on 16 vCPUs (AMD EPYC, Intel Xeon, Intel Xeon 6975P-C).", "r²SCAN+rVV10 single point in our DFT code, with a search for lower electronic states, 15 runs (144 to 148 atoms): 110 to 940 s each on 16 vCPUs (AMD EPYC, Intel Xeon, Intel Xeon 6975P-C, Intel Xeon Platinum 8488C).", "search for the step's paths with the learned potential PET-MAD and D3(BJ) (148 atoms): 1,256 s on 16 vCPUs (Intel Xeon).", "r²SCAN+rVV10 relaxation of a molecule in our DFT code, with the learned potential PET-MAD choosing the steps (4 atoms): 14 s on 8 vCPUs (AMD EPYC).", "r²SCAN+rVV10 single point of a molecule in our DFT code, with a search for lower electronic states (4 atoms): 15 s on 8 vCPUs (AMD EPYC).", "r²SCAN+rVV10 search for saddles and their ends in our DFT code, with the learned potential PET-MAD choosing the steps (148 atoms): 258 s on 16 vCPUs (AMD EPYC).", "rev-vdW-DF2 single point of a molecule in our DFT code, with a search for lower electronic states (4 atoms): 17 s on 8 vCPUs (AMD EPYC).", "RPBE single point of a molecule in our DFT code, with a search for lower electronic states (4 atoms): 9 s on 8 vCPUs (AMD EPYC).", "HSE06-D3(BJ) single point of a molecule in our DFT code, with a search for lower electronic states (4 atoms): 21 s on 8 vCPUs (AMD EPYC).", "rev-vdW-DF2 single point in our DFT code, with a search for lower electronic states, 2 runs (144 to 148 atoms): 54 to 230 s each on 16 vCPUs (AMD EPYC, Intel Xeon).", "RPBE single point in our DFT code, with a search for lower electronic states, 2 runs (144 to 148 atoms): 43 to 231 s each on 16 vCPUs (AMD EPYC, Intel Xeon).", "HSE06-D3(BJ) single point in our DFT code, with a search for lower electronic states (144 atoms): 22 s on one H200.", "rev-vdW-DF2 single points on 2 structures in our DFT code, with a search for lower electronic states (148 atoms): 671 s on 16 vCPUs (Intel Xeon).", "RPBE single points on 2 structures in our DFT code, with a search for lower electronic states (148 atoms): 153 s on 16 vCPUs (AMD EPYC).", "HSE06-D3(BJ) single points on 2 structures in our DFT code, with a search for lower electronic states (148 atoms): 2,118 s on 16 vCPUs (AMD EPYC).", "r²SCAN+rVV10 force constants by finite differences in our DFT code, 3 runs (144 to 148 atoms): 349 to 3,848 s each on 16 vCPUs (AMD EPYC, Intel Xeon).", "r²SCAN+rVV10 force constants by finite differences in our DFT code (4 atoms): 60 s on 8 vCPUs (AMD EPYC).", "search for the lowest product with the learned potential PET-MAD and D3(BJ) (148 atoms): 287 s on 16 vCPUs (Intel Xeon).", "HSE06-D3(BJ) single point in our DFT code, with a search for lower electronic states (148 atoms): 658 s on 16 vCPUs (AMD EPYC)."]}